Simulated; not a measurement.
{"property": "core-level binding energies and their shifts (XPS)", "surface": "bare TiN(100)", "species": "MeSO3H (methanesulfonic acid), after a reaction on the surface. It is split into CH3O2S (bonded to the surface's Ti) and OH (bonded to the surface's Ti). Within the adsorbate 1 S–O bond opened.", "structure_from": "r²SCAN+rVV10 in our DFT code relaxed it, after a search with a learned potential. That search was for the whole adsorbate and met this product on the way, so other products may lie lower, and the barrier to it wasn't calculated. In that functional it lies at -4.18 eV from the clean slab and the free adsorbate.", "series": ["Core levels of the products of the adsorption of MeSO3H on the metals, nitrides and oxides that meet in selective deposition, changing the surface"], "slab": "The slab was cut from the bulk crystal, with 4 atomic layers. The lowest 2 are held at the bulk's places. Here its cell has 52 Ti, 52 N, C, S, 3 O and 4 H in all, on 1.16 nm², which makes 0.86 of the added species per nm².", "definition": "A binding energy is the energy that takes one electron out of that atom's core shell, with the other electrons relaxed and the nuclei held, as in the main line of an X-ray photoelectron spectrum (XPS). It counts from the Fermi level. For a shift from a gas, the clean face's work function is added. A shift is this line less the other, so that a positive one is a higher binding energy. Its initial-state part is the change in the depth of the shell's Kohn–Sham level without a hole, and its final-state part is the rest, which is negative where the hole is better screened. Satellites, multiplets and vibrations are left out.", "method": "Plane-wave PAW DFT in VASP 6.6.1, in r²SCAN, RPBE and PBEsol, all on that one structure, with a cutoff of 450 eV, real-space projectors, Gaussian smearing of 0.15 eV, a Γ-centred 3×3 mesh, and the Coulomb kernel cut off across the vacuum. The PAW files are Ti_sv, N_GW, C, S_GW, O and H. Each energy is the difference of two self-consistent total energies, with and without the hole (ΔSCF). The hole is spherical and has no spin, and the rest of the core is frozen. The runs have no spin. The electron goes to the Fermi level. Our own classical correction, for a charge and its mirror image with the calculated dipole, takes out the repulsion of the hole's periodic images. Charges are Bader's, from critic2, and count the hole's own. They're only a rough guide to a shift, since a hole makes its atom's basin swell, and the border between two atoms of one element moves easily. So a species' gain of Bader electrons overstates what the hole draws from the slab, most of all where its atom is bonded to the surface. A bond here is a distance within about 0.4 Å of the sum of two covalent radii.", "scale": "The calculation gives only differences, so each functional is made to match one measured line of each element, which no shift depends on: O 1s at 539.9 eV in H2O gas (as given by Ozaki et al., 2016); S 2p3/2 at 170.2 eV in H2S gas (as given by Jolly, 1980); C 1s at 290.84 eV in CH4 gas (as given by Wang and Chong, 2025); Ti 2p3/2 at 453.8 eV from the Fermi level in titanium (as given by the X-Ray Data Booklet); N 1s at 405.52 eV in NH3 gas (as given by Jana and Herbert, 2023).", "known_errors": "Our lab check was on faces of metals, clean and with atoms or small molecules. r²SCAN missed 19 measured shifts of the substrate's own top atoms by 0.07 eV on average, or 20% of their mean size (RPBE by 0.06 eV and PBEsol by 0.06 eV), and by 0.1 at most, and had the right sign in 15 of the 15 of 0.2 eV or more. It missed 34 binding energies by 0.20 eV on average, or 0.05% (RPBE by 0.26 eV and PBEsol by 0.27 eV), and by 0.7 at most. In a change of those from one species or surface to another it missed by 0.29 eV, or 23% of the changes' mean size. That met our own marks. It had no case like this one, with such a species on this sort of substrate, so these values' errors may be larger. The scale of Ti is set in a metallic crystal, and carries over to other materials less well. On such scales r²SCAN's binding energies of gases were off from measurements by -0.1 to +0.1 eV for Sn, -1.2 to -0.3 eV for Ti, -1.1 to -0.3 eV for Cr, +0.3 to +0.4 eV for Fe and +0.2 to +0.9 eV for Co (at most 0.3%), and no other element was tested. A distance between such a line and another element's has that error too, and shifts between like compounds should be surer. On the molecules by which we chose the PAW files, r²SCAN's shifts differed on average from those of all-electron PySCF, whose whole core relaxes, by 0.03 eV for O (2%; 8 molecules; 0.05 eV in the final-state part alone), 0.29 eV for S (6%; 6 molecules; 0.05 eV in the final-state part alone), 0.05 eV for C (1%; 10 molecules; 0.03 eV in the final-state part alone), 0.09 eV for Ti (3%; 3 molecules; 0.10 eV in the final-state part alone) and 0.04 eV for N (1%; 8 molecules; 0.02 eV in the final-state part alone). In tests on Al, Cu or Ru, a line moved by 0.02 eV on average and 0.07 at most with the holes twice as far apart, at the same coverage (6 holes, in PBEsol); by 0.01 eV on average and 0.02 at most with a finer k-mesh (6 holes, in PBEsol); by 0.04 eV on average and 0.14 at most with a cutoff of 600 eV and exact projectors (6 holes, in r²SCAN). At the top of a tall species the holes' distance moved one by 0.11 eV. No thicker slab of a metal was tested. No shift of a surface species from a free molecule was checked against measurements, and such a one also has the error of the face's vacuum level. The lines are for this coverage, and include the field of the species in the other cells. In three PBEsol tests outside metals, a quarter of the coverage moved a line by 0.14 to 0.37 eV, or 14 to 27% of the species' change to the vacuum level. A line also depends on its structure: bonds 0.02 Å shorter moved one molecule's Hf 4f by 0.22 eV.", "substrate": {"about": "Its own lines are of a hole in a supercell of 128 atoms of the bulk crystal, at the slab's calculated lattice. The scales' crystals have lattices of their own, so even a pure metal's line can differ a little from the one that sets its scale.", "binding_energy_eV": {"Ti 2p3/2": {"r²SCAN": 454.73, "RPBE": 454.75, "PBEsol": 454.76}, "N 1s": {"r²SCAN": 397.22, "RPBE": 397.22, "PBEsol": 397.43}}, "clean_face's_work_function_eV": {"r²SCAN": 2.71, "RPBE": 2.63, "PBEsol": 2.91}, "work_function_with_the_species_in_r²SCAN_eV": 3.12}, "lines": [{"line": "O 1s", "atom": "O1", "which_is": "O in OH, bonded to H, and to Ti of the surface", "atoms_like_it_with_itself": 1, "bond_lengths_ang": {"H": [0.97], "surface Ti": [1.84]}, "hydrogen_bonds": ["donated to O, 2.09 Å from the H"], "height_over_the_clean_face's_outermost_heavy_atom_ang": 2.0, "binding_energy_eV": {"r²SCAN": 530.86, "RPBE": 530.78, "PBEsol": 530.81}, "shifts": [{"from": "free MeSO3H's O bonded to H and S", "eV": {"r²SCAN": -6.73, "RPBE": -6.7, "PBEsol": -6.54}, "initial-state_part_in_r²SCAN_eV": -3.46, "final-state_part_in_r²SCAN_eV": -3.27}], "in_r²SCAN": {"bader_charge_without_and_with_the_hole_e": [-1.19, -0.89], "species'_gain_of_bader_electrons_with_the_hole": 0.45, "correction_for_the_hole's_images_already_included_eV": -0.03}}, {"line": "S 2p3/2", "atom": "S2", "which_is": "S in CH3O2S, bonded to 2 O and C", "atoms_like_it_with_itself": 1, "bond_lengths_ang": {"O": [1.53, 1.54], "C": [1.81]}, "height_over_the_clean_face's_outermost_heavy_atom_ang": 2.9, "binding_energy_eV": {"r²SCAN": 167.05, "RPBE": 166.8, "PBEsol": 166.74}, "shifts": [{"from": "free MeSO3H's S bonded to 3 O and C", "eV": {"r²SCAN": -5.11, "RPBE": -5.1, "PBEsol": -4.91}, "initial-state_part_in_r²SCAN_eV": -2.5, "final-state_part_in_r²SCAN_eV": -2.61}], "in_r²SCAN": {"bader_charge_without_and_with_the_hole_e": [1.95, 1.32], "species'_gain_of_bader_electrons_with_the_hole": 0.65, "correction_for_the_hole's_images_already_included_eV": -0.03}}, {"line": "C 1s", "atom": "C3", "which_is": "C in CH3O2S, bonded to 3 H and S", "atoms_like_it_with_itself": 1, "bond_lengths_ang": {"H": [1.09, 1.09, 1.09], "S": [1.81]}, "height_over_the_clean_face's_outermost_heavy_atom_ang": 3.3, "doubt": "With a hole in every cell the work function is under 2 eV, so the species probably draws too many electrons. In one such test, putting the holes twice as far apart cut those by 30%, and the line by 0.11 eV.", "binding_energy_eV": {"r²SCAN": 286.1, "RPBE": 285.96, "PBEsol": 285.89}, "shifts": [{"from": "free MeSO3H's C bonded to 3 H and S", "eV": {"r²SCAN": -3.33, "RPBE": -3.43, "PBEsol": -3.3}, "initial-state_part_in_r²SCAN_eV": -1.12, "final-state_part_in_r²SCAN_eV": -2.21}], "in_r²SCAN": {"bader_charge_without_and_with_the_hole_e": [-0.19, -1.15], "species'_gain_of_bader_electrons_with_the_hole": 0.48, "correction_for_the_hole's_images_already_included_eV": -0.07}}, {"line": "O 1s", "atom": "O4", "which_is": "O in CH3O2S, bonded to S, and to Ti of the surface", "atoms_like_it_with_itself": 2, "bond_lengths_ang": {"S": [1.53], "surface Ti": [2.08]}, "height_over_the_clean_face's_outermost_heavy_atom_ang": 2.1, "binding_energy_eV": {"r²SCAN": 532.21, "RPBE": 532.05, "PBEsol": 532.14}, "shifts": [{"from": "free MeSO3H's O bonded to S", "eV": {"r²SCAN": -3.53, "RPBE": -3.65, "PBEsol": -3.48}, "initial-state_part_in_r²SCAN_eV": -0.74, "final-state_part_in_r²SCAN_eV": -2.79}], "in_r²SCAN": {"bader_charge_without_and_with_the_hole_e": [-1.33, -0.79], "species'_gain_of_bader_electrons_with_the_hole": 0.44, "range_of_the_like_atoms'_initial-state_shifts_from_this_one_eV": [0.0, 0.06], "correction_for_the_hole's_images_already_included_eV": -0.05}}, {"line": "Ti 2p3/2", "atom": "Ti5", "which_is": "surface Ti bonded to 5 N, and to O of the species", "atoms_like_it_with_itself": 3, "bond_lengths_ang": {"N": [2.11, 2.12, 2.13, 2.13, 2.14], "species O": [2.08]}, "height_over_the_clean_face's_outermost_heavy_atom_ang": 0.0, "binding_energy_eV": {"r²SCAN": 455.16, "RPBE": 455.12, "PBEsol": 455.11}, "shifts": [{"from": "the substrate's own line", "eV": {"r²SCAN": 0.43, "RPBE": 0.36, "PBEsol": 0.36}, "initial-state_part_in_r²SCAN_eV": 0.54, "final-state_part_in_r²SCAN_eV": -0.11}], "in_r²SCAN": {"bader_charge_without_and_with_the_hole_e": [1.94, 1.56], "range_of_the_like_atoms'_initial-state_shifts_from_this_one_eV": [-0.09, 0.16], "correction_for_the_hole's_images_already_included_eV": 0.0}}], "agreement_of_the_functionals": {"shifts_whose_sign_they_agree_on": 5, "shifts_whose_sign_they_disagree_on": 0, "their_mean_span": "0.15 eV, or 4% of the shifts' mean size"}, "clean_face's_top_atoms'_binding_energies_in_r²SCAN_eV": ["Ti bonded to 5 N, 0.2 Å deep: 454.80", "Ti bonded to 6 N, 2.2 Å deep: 454.55"], "structure": {"about": "In Å, with z along the outward normal. The atoms with lines are numbered, and the rest of the species and the slab's nearest atoms follow.", "cell_ang": [[10.77, 0.0, 0.0], [0.0, 10.77, 0.0], [0.0, 0.0, 21.0]], "atoms": ["O1 0.00 0.00 0.00", "S2 -0.41 -3.37 0.89", "C3 -1.39 -4.83 1.30", "O4 0.69 -3.97 0.02", "Ti5 0.86 -4.13 -2.04", "O -1.41 -2.57 0.05", "H -0.76 -5.51 1.87", "H -1.72 -5.29 0.36", "H -2.24 -4.51 1.89", "H -0.59 -0.68 0.37", "Ti 0.04 0.03 -1.84", "Ti -1.62 -2.47 -2.06", "N 1.27 -6.20 -2.06", "N 0.85 -4.11 -4.16", "N -1.23 -4.56 -2.11", "N 2.94 -3.70 -2.06", "N 0.46 -2.03 -2.13", "N -2.05 -0.39 -2.08", "Ti -0.80 -6.60 -2.21", "Ti 3.34 -5.77 -2.19", "N -0.39 -8.67 -2.09", "Ti 1.27 -6.18 -4.20", "Ti -1.20 -4.51 -4.20", "Ti 2.90 -3.71 -4.20", "Ti 2.51 -1.63 -2.20", "N 2.11 0.44 -2.08", "Ti 0.42 -2.04 -4.19", "Ti -3.29 -4.95 -2.21", "N -3.71 -2.88 -2.06", "N -2.87 -7.02 -2.04"]}, "run_times": ["the ground state of a slab in VASP, in PBEsol and then RPBE and then r²SCAN (113 atoms): 3,980 s on 16 vCPUs (AMD EPYC).", "a core hole of a slab in VASP, in PBEsol and then RPBE and then r²SCAN, 5 runs (113 atoms): 2,087 to 4,572 s each on 16 vCPUs (AMD EPYC, Intel Xeon)."]}